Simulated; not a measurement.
{"formula": "GaAl3N4", "space_group": "Cm", "property": "band gap", "method": {"name": "HSE06, without phonons or spin–orbit coupling, but for the values that name the coupling", "program": "dft"}, "structure": {"cell": {"a": 11.437, "b": 3.125, "c": 5.41, "beta": 118.23}, "sites": [["Ga", "2a", 0, 0, 0], ["Al", "2a", 0.2479, 0, 0.5825], ["Al", "2a", 0.4992, 0, 0.4999], ["Al", "2a", 0.7503, 0, 0.0836], ["N", "2a", 0.1937, 0, 0.1936], ["N", "2a", 0.4357, 0, 0.7633], ["N", "2a", 0.6886, 0, 0.6899], ["N", "2a", 0.9389, 0, 0.2791]], "relaxed_in": "r²SCAN", "starting_structure": "an ordered model of a disordered alloy, made by putting other elements into a structure from the Materials Project or the Crystallography Open Database and relaxing it with the learned potential PET-OMat"}, "values": {"band_gap_eV": 4.89, "gap_type": "direct", "valence_top_at": "Γ", "conduction_bottom_at": "Γ", "least_direct_gap_eV": 4.89, "band_gap_with_spin_orbit_eV": 4.89}, "measured": ["Measured on Al0.75Ga0.25N (alloy, wurtzite, P63mc): band gap 5.25 eV (film, 300 K, deep-UV photoluminescence).", "Measured on Al3GaN4 (alloy, P63mc): band gap 5.2 eV (film, doped, 295 K, photoluminescence)."], "ground_state": {"method": "r²SCAN", "program": "dft", "energy_above_hull_meV_per_atom": 5, "band_gap_eV": 4.1, "magnetic_order": "none"}, "notes_on_the_results": {"notes": ["Spin–orbit coupling doesn't change the gap in r²SCAN on this structure, and so is taken not to change HSE06's."], "on_the_method": {"known_error": "In our tests on crystals other than halides to which it gave 4 to 6 eV, HSE06 missed 14 measured band gaps by 0.4 eV on average, nearly always too narrow, and 28 edges of absorption by as much, either way."}}, "run_times": {"this_property": ["HSE06 single point with band energies (8 atoms, 72 k-points, bands at 2 k-points): 11 s on 16 vCPUs (Intel Xeon).", "r²SCAN+SOC single point with band energies (8 atoms, 120 k-points, with a search for the band edges over many further k-points): 11 s on 16 vCPUs (AMD EPYC).", "Together these used 5.9 vCPU-minutes.", "Of these, the runs added for a study of the band edges with spin–orbit coupling (methods run: r²SCAN+SOC) used 2.9 vCPU-minutes.", "A calculation may also rest on runs that weren't added for it."]}}